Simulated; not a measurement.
{"formula": "Sc3Ir2Pd", "space_group": "P4/mmm", "property": "plasma frequency and Fermi velocity", "method": {"name": "r²SCAN", "program": "The DFT code and BoltzTraP2 26.3.1", "known_error": "In our tests on 28 metals, its plasma frequencies missed the measured ones by 13% in the median and were mostly too high, most of all in the magnets Fe and FeSn, at 1.7 and 2.6 times the measured."}, "notes": ["BoltzTraP2 interpolated the bands from 462 irreducible k-points. The sums over the Fermi surface are at 300 K, without spin–orbit coupling. The plasma frequency is Drude's, unscreened. All electrons are taken to have one mean free path λ, which isn't calculated. Correlations that make electrons heavier are left out."], "structure": {"cell": {"a": 3.162, "c": 10.203}, "sites": [["Sc", "1a", 0, 0, 0], ["Sc", "2g", 0, 0, 0.3254], ["Ir", "2h", 0.5, 0.5, 0.1655], ["Pd", "1d", 0.5, 0.5, 0.5]], "relaxed_in": "r²SCAN", "starting_structure": "a calculated one from the Alexandria database"}, "values": {"plasma_frequency_eV": 4.74, "rms_fermi_velocity_1e5_m_per_s": 6.24, "resistivity_times_mean_free_path_1e-16_ohm_m2": 15.0, "lowest_plasma_frequency_eV": 3.3, "highest_plasma_frequency_eV": 6.76, "resistivity_times_mean_free_path_along_best_axis_1e-16_ohm_m2": 8.05, "resistivity_times_mean_free_path_along_worst_axis_1e-16_ohm_m2": 26.5}, "ground_state": {"method": "r²SCAN", "program": "dft", "energy_above_hull_meV_per_atom": 7, "magnetic_order": "none"}, "notes_on_the_results": {"notes": ["The plasma frequency is 3.30 eV in the ab plane and 6.76 along c, with a root mean square of 4.74. On their own k-mesh, these sums have 0.38 states per eV and atom at the Fermi level.", "The resistivity times λ is 26.5 × 10⁻¹⁶ Ω m² in the ab plane and 8.05 along c, with a harmonic mean of 15.0."]}, "run_times": {"this_property": ["r²SCAN single point with band energies, 4 runs (6 atoms, 486 k-points): from 13 s (bands at 84 k-points) to 26 s (bands at 320 k-points) on 4 vCPUs (AMD EPYC), summing to 81 s.", "r²SCAN single point with band energies (6 atoms, 486 k-points, bands at 462 k-points): 10 s on 16 vCPUs (AMD EPYC).", "BoltzTraP2, band interpolation and Boltzmann transport, 3 runs (6 atoms, 6 bands): from 8 s (84 irreducible k-points) to 9 s (462 irreducible k-points) on 4 vCPUs (AMD EPYC), summing to 26 s.", "Together these used 9.8 vCPU-minutes."]}}